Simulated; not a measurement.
{"formula": "PdSiF6", "space_group": "R-3", "property": "relaxed structure and formation energy", "method": {"name": "r²SCAN", "program": "dft", "known_error": "On oxides and halides in our tests, it missed measured formation enthalpies by 0.07 eV per atom and volumes by 1% on average. Its competing phases and elements may have used any of our builds. Put on one zero, their energies agreed within 0.13 meV per atom in nine of ten, but about one magnetic run in fifty ended in another state."}, "notes": ["A learned potential took the relaxation's first steps, and DFT finished it. No distortion of lower symmetry was looked for, except any that an order of spins or orbitals brings, so the crystal may be unstable against one.", "The hull is built from a list of measured and predicted phases of these elements, in the same method. Most of those were relaxed by a learned potential and then loosely by DFT, which in a few left the potential's cell as it was.", "In our tests the cohesive energies of 22 transition metals missed by 0.4 eV per atom on average, and a compound carries its elements' errors in proportion.", "The formation energy is relative to fcc Pd (ferromagnetic in r²SCAN, unlike the real metal; the moments lower that metal by about 10 meV per Pd atom), diamond Si and F₂ molecules.", "Our list of phases has no other structure of this formula, so none was compared.", "r²SCAN can choose the wrong magnetic order, or give one to a crystal that really has none."], "caution": "Some of these results are doubtful; see the notes after them.", "structure": {"cell": {"a": 4.914, "c": 13.374}, "sites": [["Pd", "3a", 0, 0, 0], ["Si", "3b", 0, 0, 0.5], ["F", "18f", -0.0028, 0.2804, 0.5729]], "relaxed_in": "r²SCAN", "before_relaxation": {"source": "a calculated one from the Alexandria database", "space_group": "R-3", "cell": {"a": 5.042, "c": 13.528}, "sites": [["Pd", "3a", 0, 0, 0], ["Si", "3b", 0, 0, 0.5], ["F", "18f", 0.0072, 0.2823, 0.5729]]}}, "values": {"formation_energy_eV_per_atom": -2.659, "energy_above_hull_meV_per_atom": 0, "cohesive_energy_eV_per_atom": 4.41, "band_gap_eV": 2.56, "gap_is_direct": false, "least_direct_gap_eV": 2.62, "density_g_per_cm3": 4.43, "volume_Å3_per_atom": 11.66, "magnetic_order": "ferromagnetic", "kind_of_order_is_decided_in_this_method": false, "net_moment_μB_per_formula_unit": 2.0, "dimensions_of_bonding": 3, "is_polar": false, "nearest_neighbours_Å": {"Si–F": 1.69, "Pd–F": 2.18}, "neighbours": {"Pd": "6 F at 2.18 Å [PdF₆ octahedron]", "Si": "6 F at 1.69 Å [SiF₆ octahedron]", "F": "1 Si at 1.69 Å and 1 Pd at 2.18 Å (Si–F–Pd 137°)"}, "shortest_distances_of_other_pairs_Å": {"Pd–Si": 3.61}, "lowest_mixture_of_other_formulas": [{"formula": "SiF4", "space_group": "I-43m", "share_of_atoms": 0.625, "formation_energy_eV_per_atom": -3.381, "structure_is_from": "the Materials Project"}, {"formula": "PdF2", "space_group": "Pa-3", "share_of_atoms": 0.375, "formation_energy_eV_per_atom": -1.412, "structure_is_from": "the Materials Project"}], "energy_above_that_mixture_meV_per_atom": -16}, "notes_on_the_results": {"notes": ["The lowest orders that were compared lie within 1 meV per magnetic atom of each other, so in this method the crystal would order only below about 10 K, if at all, unless other pairs of spins couple more strongly.", "Through its 6 F, Pd shares corners with 6 Si. Through its 6 F, Si shares corners with 6 Pd.", "The PdF₂ in the mixture lies 2 meV per atom below its usual form, which is in space group P4_2/mnm (COD 2310524).", "The magnetic order is undecided, since the lowest states are too close to rank with confidence.", "The gap depends on the order: in r²SCAN and on the same k-points, another state, with opposed spins and no net moment, has a gap that is 0.05 eV wider.", "The band gap runs from the top of the valence bands at the zone-boundary point k = (0.5, 0, 0.5) in the majority spin to the bottom of the conduction bands at the zone-boundary point k = (0, 0.5, 1) in the other. The least direct gap within one spin lies at the zone-boundary point k = (0, 0.5, 1). Here k is in the reciprocal axes of the conventional cell.", "Without a U, the gap in r²SCAN of a compound with moments on an open d shell can be several times too narrow."]}, "run_times": {"relaxation_and_ground_state": ["The learned potential PET-MAD, first guess at the structure, which DFT may not use (8 atoms): 15 s on 4 vCPUs (AMD EPYC).", "r²SCAN single point, 7 runs: from 6 s (8 atoms, 100 k-points, light settings) to 19 s (8 atoms, 432 k-points, spin-polarised) on 4 vCPUs (AMD EPYC), summing to 75 s.", "r²SCAN single point, 3 runs (16 atoms, spin-polarised): from 8 s (64 k-points, light settings) to 11 s (256 k-points) on 16 vCPUs (AMD EPYC), summing to 28 s.", "r²SCAN relaxation (8 atoms, 100 k-points, spin-polarised, 6 steps): 20 s on 4 vCPUs (AMD EPYC).", "r²SCAN single point with band energies, 2 runs (8 atoms, 8×8×8 k-mesh, spin-polarised): 9 s (bands at 75 k-points) and 14 s (bands at 138 k-points) on 16 vCPUs (AMD EPYC).", "r²SCAN single point with band energies (8 atoms, 8×8×8 k-mesh, bands at 19 k-points, spin-polarised): 17 s on 4 vCPUs (AMD EPYC).", "Together these used 22 vCPU-minutes."]}}